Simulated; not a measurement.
{"property": "capture of carriers at a defect's level", "host": "silicon", "formula": "Si", "space_group": "Fd-3m", "defect": "Au on a site of Si next to an interstitial O", "symbol": "Au_Si–O_i", "level": "(+1/0)", "series": ["Capture at the levels of Au_Si–O_i in silicon", "Capture at the (+1/0) level of Au_Si in silicon, alone and with a neighbouring defect", "Capture at the (+1/0) level of O_i in silicon, alone and with a neighbouring defect"], "method": "Every value is calculated by DFT, and not measured, in our plane-wave PAW DFT code. Each is under its method's name: the screened hybrid HSE06; DD-r²SCAN, which is r²SCAN with a share of 1/ε∞ = 0.089 of unscreened exact exchange; the middle-range hybrid HISS; or plain r²SCAN, whose gap is too narrow. The cell has 216 sites, on r²SCAN's lattice, with a shifted 2×2×2 k-mesh and smooth cutoffs centred on 510 eV (HSE06 and HISS) and 540 eV (DD-r²SCAN and r²SCAN). Each charge's start came from a search of many sites, shapes and spins in r²SCAN and HSE06, on an earlier build. HSE06 relaxed those starts. To find two states that a downhill path joins, one charge's structure is then given the other charge and relaxed. Each method relaxed both states at those spins, and followed each along the line through the minima, with closed shells kept unpolarised. Lower electronic states were searched for at both minima's structures, and not at the other points. The points take a looser SCF tolerance than the default, which moved a test's energy by under 0.2 meV. Where the carrier leaves its orbital on the defect, the difference of the two curves is extended as a straight line. Levels have Kumagai and Oba's correction (Phys. Rev. B 89, 195205), and count from that method's own band edges. Cross-sections follow Alkauskas, Yan and Van de Walle (Phys. Rev. B 90, 075202), on each method's anharmonic curves. All take HSE06's electron–phonon coupling with the bands within 26 meV of the edge, uncorrected for the cell's charge, and a point charge's Sommerfeld factor at HSE06's harmonic mean mass. That analysis is by our own code. There is no spin–orbit coupling, dispersion term, vibrational entropy or narrowing of the gap by vibrations.", "lab_check": {"result": "This kind missed most of the marks that were set before it was compared with measurements. Only its levels passed. The figures are HSE06's, mostly for Si, Ge and GaN, and no gate oxide or silicon nitride was checked.", "levels": "Passed in HSE06 and DD-r²SCAN, and missed in the other two. 55 of 57 were found, and missed by 0.13 eV on average (10% of the gap), and by up to 0.67. DD-r²SCAN's missed by 0.13, HISS's by 0.18 and r²SCAN's by 0.28. Differences within a host missed by 0.14 eV, which is 90% of their mean size, though those over 0.2 eV had the right sign in 93% of pairs. The only three in oxides (Ga₂O₃ and ZnO) were all about 0.4 eV too shallow (34 to 71% of their depth). HSE06's gaps of GaN and AlN are 8% too narrow, and the other hybrids' 5 to 16% too wide. Oxides' gaps may be further off.", "relaxation_energies": "Missed. 20 were too large by 0.17 eV on average (53% of the measured mean), as an offset and not a factor, and the other hybrids' were larger still. In GaN about 0.07 eV of that comes from how the measured ones are defined. Changes within a host were good to 28%, and those over 0.1 eV had the right sign in 96% of pairs. Ten phonon energies were 37% too low, largely as they leave out the ions beyond the cell.", "light": "Missed. All 16 energies were too low, by 0.45 eV on average (17%; DD-r²SCAN's missed by 12% and HISS's by 11%) and by up to 1.3 in ZnO, though changes over 0.2 eV within a host all had the right sign. Ten widths in GaN were within 11% on average, but their order was unreliable.", "cross_sections": "Missed badly. 30 of 44 got a value. The 16 that release under three times their relaxation energy were off by a median factor of 10, and by up to 10⁵. The other 14 were off by a median factor of about 6,000, and by up to 10¹⁰ or more, nearly all too low, as were all 7 at attractive centres.", "barriers": "Missed. The cross-sections' own had a value for only 11, which missed by 0.02 eV on average, or as much as their size. Of the 16 classical barriers on the curves, 8 were under 0.1 eV, and the rest were 0.12 to 2.3 eV. So a high barrier or a small cross-section here doesn't show that the real capture is slow."}, "known_error": "A random sample, of 69 levels of 25 defects, was repeated in HSE06 in a cell about twice as large, at one k-point. In gaps over 2 eV the levels moved by 0.3% of the gap on average, the relaxation energies by 1.5% of their mean and the barriers by 5% of theirs. In narrower gaps those were 1.3%, 7% and 27%, the last mostly in a few cases. Cross-sections typically moved under twofold, but at worst by over 10⁵ (in Ge). By the later, fuller set of those repeats, about one in nine distances between the minima, and one in seven Huang–Rhys factors, moved by 10% or more. Searching 26 crossings in all coordinates changed their barriers by about 20% of their mean, and lowered 5 by over 0.1 eV. In a small cell, VASP's HSE06 repeated 172 sums of the two relaxation energies to 0.3% of their mean in the wider gaps, and to 0.5% in the narrower. In one more it ended in another electronic state, and was 55% higher. A barrier that rests on an extended curve is rough. Searching 61 defects again, with three times the random moves, found a lower state at 7 of their 183 stable charges (4%).", "definitions": "Q is the mass-weighted distance along the straight line from the higher charge's minimum (x = 0) to the lower's (x = 1). A charge's relaxation energy is its energy at the other's structure above its own minimum. Its phonon energy is from the cell's curvature along Q about that minimum, and its Huang–Rhys factor counts the phonons in its relaxation. A barrier on the curves is the least classical energy at which the two states meet, with the carrier at its band's edge. Tunnelling or a crossing off the line can make a real activation energy far lower, and a repulsive centre's field adds to it. Marcus's is (released − λ)²/4λ, for the mean relaxation energy λ, where the two are within twofold. A capture is inverted if it releases more than the final charge's relaxation energy. Light's energies are vertical ones, between the level and that band's edge. They're given where they lie in the gap and both charges keep the carrier on the defect, and don't show that it glows. A width is at half height, for a Gaussian. It takes one vibration along the line for all those in the cell, and so is narrower than they would give wherever soft and stiff ones both take part. A cross-section is for direct capture by many phonons alone, into one final structure, and is the coefficient over √(3kT/m), with the density-of-states mass. It leaves out capture through excited or hydrogen-like states, other vibrations, Auger capture and light, so a real one can be far larger. The carrier is taken to be in its band, though many oxides trap holes by themselves. A host's atom between the sites, with an empty site beside it, has sometimes just swung aside by about 1 Å, with its bonds whole. A small v is a vacancy.", "band_gap_eV": {"HSE06": 1.14, "DD-r²SCAN": 1.15, "HISS": 1.42, "r²SCAN": 0.77}, "level_above_valence_band_eV": {"HSE06": 0.28, "DD-r²SCAN": 0.26, "HISS": 0.36, "r²SCAN": 0.14}, "distance_between_the_minima_u½Å": {"HSE06": 1.48, "DD-r²SCAN": 1.37, "HISS": 1.51, "r²SCAN": 1.24}, "longest_move_of_an_atom_Å": {"HSE06": 0.09, "DD-r²SCAN": 0.08, "HISS": 0.09, "r²SCAN": 0.07}, "states": [{"charge": 1, "net_spin_μB": 0, "structure_in_HSE06": "One Au lies on a 4-fold site of Si, with 4 Si at 2.38 to 2.45 Å and 1 O at 2.85 Å. One O lies between the sites, with 2 Si at 1.62 to 1.64 Å. Those two atoms are 2.85 Å apart. Of the host's other atoms, these have drawn apart: Si–Si from 2.36 to 3.20 Å.", "relaxation_energy_eV": {"HSE06": 0.1, "DD-r²SCAN": 0.09, "HISS": 0.12, "r²SCAN": 0.06}, "phonon_energy_meV": {"HSE06": 19, "DD-r²SCAN": 20, "HISS": 21, "r²SCAN": 19}, "Huang_Rhys_factor": {"HSE06": 5.1, "DD-r²SCAN": 4.3, "HISS": 5.6, "r²SCAN": 3.4}}, {"charge": 0, "net_spin_μB": 1, "structure_in_HSE06": "One Au lies on a 4-fold site of Si, with 4 Si at 2.37 to 2.43 Å and 1 O at 2.86 Å. One O lies between the sites, with 2 Si at 1.62 to 1.63 Å. Those two atoms are 2.86 Å apart. Of the host's other atoms, these have drawn apart: Si–Si from 2.36 to 3.21 Å.", "relaxation_energy_eV": {"HSE06": 0.1, "DD-r²SCAN": 0.09, "HISS": 0.12, "r²SCAN": 0.07}, "phonon_energy_meV": {"HSE06": 20, "DD-r²SCAN": 20, "HISS": 21, "r²SCAN": 20}, "Huang_Rhys_factor": {"HSE06": 5.2, "DD-r²SCAN": 4.5, "HISS": 5.7, "r²SCAN": 3.6}}], "electron_capture": {"reaction": "Au_Si–O_i(+1) + e⁻ → Au_Si–O_i(0)", "centre": "attractive", "energy_released_eV": {"HSE06": 0.86, "DD-r²SCAN": 0.89, "HISS": 1.06, "r²SCAN": 0.64}, "barrier_rests_on_an_extended_curve_in": "HSE06, DD-r²SCAN, HISS and r²SCAN", "barrier_on_the_curves_eV": {"HSE06": 1.35, "DD-r²SCAN": 1.63, "HISS": 1.87, "r²SCAN": 0.95}, "Marcus's_barrier_eV": {"HSE06": 1.42, "DD-r²SCAN": 1.82, "HISS": 1.86, "r²SCAN": 1.2}, "emitted_light_eV": {"HSE06": 0.75, "DD-r²SCAN": 0.8, "HISS": 0.94, "r²SCAN": 0.57}, "its_width_at_0_K_eV": {"HSE06": 0.11, "DD-r²SCAN": 0.1, "HISS": 0.12, "r²SCAN": 0.09}, "absorbed_light_that_frees_the_carrier_eV": {"HSE06": 0.96, "DD-r²SCAN": 0.98, "HISS": 1.18, "r²SCAN": 0.7}, "doubts_on_the_cross_section": "In HSE06 the capture releases over three times its relaxation energy, where one vibration gives far too little, and other routes usually take over. An attractive centre often captures much faster through its hydrogen-like states.", "direct_multiphonon_cross_section_at_300_K_cm²": {"HSE06": "under 1e-24", "DD-r²SCAN": "under 1e-24", "HISS": "under 1e-24", "r²SCAN": "under 1e-24"}, "in_HSE06": {"coupling_eV_per_u½Å": 0.0016, "coupling_taken_at": "Au_Si–O_i(0)", "Sommerfeld_factor_at_300_K": 7.4}}, "hole_capture": {"reaction": "Au_Si–O_i(0) + h⁺ → Au_Si–O_i(+1)", "centre": "neutral", "energy_released_eV": {"HSE06": 0.28, "DD-r²SCAN": 0.26, "HISS": 0.36, "r²SCAN": 0.14}, "barrier_rests_on_an_extended_curve_in": "HISS", "barrier_on_the_curves_eV": {"HSE06": 0.11, "DD-r²SCAN": 0.12, "HISS": 0.16, "r²SCAN": 0.03}, "Marcus's_barrier_eV": {"HSE06": 0.08, "DD-r²SCAN": 0.08, "HISS": 0.12, "r²SCAN": 0.02}, "emitted_light_eV": {"HSE06": 0.18, "DD-r²SCAN": 0.17, "HISS": 0.25, "r²SCAN": 0.07}, "its_width_at_0_K_eV": {"HSE06": 0.1, "DD-r²SCAN": 0.09, "HISS": 0.11}, "absorbed_light_that_frees_the_carrier_eV": {"HSE06": 0.39, "DD-r²SCAN": 0.35, "HISS": 0.48, "r²SCAN": 0.21}, "direct_multiphonon_cross_section_at_300_K_cm²": {"HSE06": 1.7e-15, "DD-r²SCAN": 1.4e-15, "HISS": 4.1e-16, "r²SCAN": 1.3e-14}, "its_range_among_the_hybrids_in_decades": 0.6, "in_HSE06": {"coupling_eV_per_u½Å": 0.02, "coupling_taken_at": "Au_Si–O_i(+1)", "Sommerfeld_factor_at_300_K": 1.0, "coefficient_at_300_K_cm³_per_s": 2.6e-08, "cross_section_cm²": {"150 K": 5e-16, "450 K": 3.2e-15}, "its_activation_energy_near_300_K_eV": 0.05}}, "agreement_between_methods": {"the_level_lies": {"in the gap's lower half": "HSE06, DD-r²SCAN, HISS and r²SCAN"}, "the_lower_barrier_on_the_curves_is": {"the hole's": "HSE06, DD-r²SCAN, HISS and r²SCAN"}, "the_electron's_capture_is": {"inverted": "HSE06, DD-r²SCAN, HISS and r²SCAN"}, "the_hole's_capture_is": {"inverted": "HSE06, DD-r²SCAN, HISS and r²SCAN"}, "range_of_λ_among_the_hybrids_as_percent_of_its_mean": 30}, "atoms_in_HSE06": {"orbital_that_takes_the_carrier": "By Löwdin's projections at x = 0.5 and one k-point, which can make like atoms differ, it has 22% on Si5 (mostly p), 22% on Si4 (mostly p) and 10% on Au1 (mostly p), and 14% on the half of the atoms that is furthest from the defect.", "bonds_and_near_distances_that_change_most_Å_from_+1_to_0": ["Si4–Si6 2.400 → 2.359", "Si5–Si7 2.400 → 2.359", "Si8–Si7 2.398 → 2.365", "Si6–Si9 2.398 → 2.365", "Si1–Au1 2.444 → 2.416", "Si4–Au1 2.452 → 2.429"], "columns": "atom | place at x = 0, in Å from the defect's middle | move to x = 1, in Å | moments at x = 0 and 1, in μB", "nearest_atoms": ["O1 | 0.25 0.99 -0.99 | 0.02 0.01 -0.01 | 0.00 0.00", "Au1 | -0.25 -0.99 0.99 | -0.05 0.01 -0.01 | 0.00 0.19", "Si1 | 1.47 0.24 -0.24 | -0.03 -0.03 0.03 | 0.00 0.02", "Si2 | -0.50 2.02 -2.02 | 0.00 -0.01 0.01 | 0.00 0.00", "Si3 | 1.35 -2.23 2.24 | -0.02 0.04 -0.04 | 0.00 0.02", "Si4 | -1.80 -2.14 -0.53 | 0.06 -0.04 -0.04 | 0.00 0.15", "Si5 | -1.80 0.53 2.14 | 0.06 0.04 0.04 | 0.00 0.15", "Si6 | -0.28 -3.48 -1.81 | -0.02 -0.05 -0.05 | 0.00 0.04", "Si7 | -0.28 1.81 3.48 | -0.02 0.05 0.05 | 0.00 0.04", "Si8 | -1.64 3.21 4.88 | 0.01 0.04 0.04 | 0.00 0.03", "Si9 | -1.64 -4.88 -3.21 | 0.01 -0.04 -0.04 | 0.00 0.03"]}, "curves_in_HSE06": {"columns": "x | Q in u½Å | the cell's energy in eV above its own minimum, of Au_Si–O_i(+1) | of Au_Si–O_i(0). Brackets mark a point that the curve leaves out, as one charge's electrons are changing their state there or before it, and a dash one that wasn't obtained.", "points": ["-5.26 | -7.81 | 2.573 | –", "-3.79 | -5.62 | 1.384 | (2.028)", "-2.45 | -3.64 | 0.594 | 1.200", "-1.19 | -1.76 | 0.141 | 0.491", "0.00 | 0.00 | 0.000 | 0.104", "0.25 | 0.37 | 0.006 | 0.059", "0.50 | 0.74 | 0.025 | 0.026", "0.75 | 1.11 | 0.056 | 0.007", "1.00 | 1.48 | 0.098 | 0.000", "2.16 | 3.20 | 0.440 | 0.140", "3.40 | 5.05 | (0.987) | 0.592", "4.74 | 7.03 | (1.594) | (1.172)", "6.94 | 10.30 | – | (3.000)"]}, "host_crystal": {"primitive_cell_Å": ["0.0000 2.7221 -2.7221", "-2.7221 -2.7221 0.0000", "0.0000 2.7221 2.7221"], "supercell_matrix": [[-3, -6, -3], [-3, 0, 3], [-3, 0, -3]], "nearest_image_Å": 16.3, "means_over_directions_in_HSE06": {"optical_permittivity": 11.22, "static_permittivity": 11.2}, "masses_of_one_band_and_valley_in_HSE06": {"electron": {"density_of_states": 0.32, "harmonic_mean": 0.26}, "hole": {"density_of_states": 0.57, "harmonic_mean": 0.22}}}, "run_times": ["HSE06 relaxation and search for lower electronic states in our DFT code, 3 runs (217 atoms): 49 to 65 s each on one H100.", "HSE06 in our DFT code: both charges' relaxations, the points of both curves, and the searches for lower electronic states (217 atoms): 588 s on one H100.", "HSE06 relaxation of the perfect supercell, and band edges in the primitive cell, in our DFT code (216 atoms): 22 s on one H200.", "HSE06 electron–phonon couplings with the band edges in our DFT code (217 atoms): 579 s on one H100.", "DD-r²SCAN in our DFT code: both charges' relaxations, the points of both curves, and the searches for lower electronic states (217 atoms): 830 s on one H100.", "DD-r²SCAN relaxation of the perfect supercell, and band edges in the primitive cell, in our DFT code (216 atoms): 25 s on one H200.", "HISS in our DFT code: both charges' relaxations, the points of both curves, and the searches for lower electronic states (217 atoms): 652 s on one H100.", "HISS relaxation of the perfect supercell, and band edges in the primitive cell, in our DFT code (216 atoms): 36 s on one H200.", "r²SCAN in our DFT code: both charges' relaxations, the points of both curves, and the searches for lower electronic states (217 atoms): 7,661 s on 32 vCPUs (Intel Xeon Platinum 8259CL).", "r²SCAN relaxation of the perfect supercell, and band edges in the primitive cell, in our DFT code (216 atoms): 52 s on 32 vCPUs (AMD EPYC)."]}